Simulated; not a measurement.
{"material": "amorphous Ta₅₃Ti₃₆Ge₁₁ oxide", "family": "optical oxide films and glasses", "design": {"base": "Ta", "second": "Ti", "second_percent": 36, "third": "Ge", "third_percent": 11, "fourth": null, "fourth_percent": 0}, "nominal_atomic_percent": {"Ge": 3.37, "O": 69.37, "Ta": 16.23, "Ti": 11.03}, "method": "One cell of this glass, which learned potentials quenched from the melt and DFT then relaxed. One cell's values scatter about the glass's. Springs kept the hot anions from pairing. So fast a quench leaves more disorder than a real glass has, and the composition may really crystallise or unmix. VASP then calculated the cells in r²SCAN+rVV10 at one k-point, without spin. A cell counts as relaxed if no force is over 0.15 eV/Å. A learned potential proposes how the ions follow a strain or a field, and directions in which it slides are pinned. That can leave one cell's modulus a fifth too high. The moduli are Voigt's averages, an upper bound. Neighbours are counted within 1.32 times the cation's usual distance to its three nearest anions, and their means are over the cations. The mean bond length averages each kind of bond's median. The formation energy is from the elements' crystals and molecules, whose runs had their own cutoff and k-meshes, with no correction. The electrons' responses are plain r²SCAN's. The spectrum is of independent electrons on a finer mesh, with the empty bands raised by HSE06's shift. Tauc's line is fitted where α is 30,000 to 200,000 per cm, and no gap is given where it ends well below the cells' lowest transitions. The index is at 633 nm, from ε∞ in a finite field, with that spectrum's dispersion.", "check_against_measurements": {"summary": "Against measurements on dense films and bulk glasses of oxides and oxynitrides, this method's mean error, and its root-mean-square error in a change, were: density 1% low and 5% (45 cases); Young's modulus 18% low and 21% (29 cases); index 1% high and 3% (34 cases); dielectric constant κ 3% low and 37% (76 cases); Tauc gap 13% low and 23% (31 cases, and 1 with no value). Over amorphous materials of all sorts, they were 1% high and 2% for 50 bond lengths, and 1% high and 13% for 53 coordination numbers. No formation energy or thermal conductivity was compared.", "properties": {"density": {"bar": "met", "least_change_taken_as_resolved": "12%"}, "Young's modulus": {"bar": "missed, with an error in a change of 21% (23% among films), against a bar of 11% and 64% for predicting no change", "least_change_taken_as_resolved": "26%"}, "refractive index": {"bar": "missed, with an error in a change of 4.1% among films, against a bar of 3.5% and 19% for predicting no change", "least_change_taken_as_resolved": "7%"}, "dielectric constant κ": {"bar": "missed, with an error in a change of 37% (45% among films), against a bar of 15% and 90% for predicting no change", "least_change_taken_as_resolved": "57%"}, "Tauc gap": {"bar": "missed, with an error in a change of 23%, against a bar of 9% and 39% for predicting no change", "least_change_taken_as_resolved": "26%"}, "mean bond length": {"bar": "missed, with an error in a change of 2.7% among films, against a bar of 2% and 22% for predicting no change", "least_change_taken_as_resolved": "4%"}, "mean coordination number": {"bar": "missed, with an error in a change of 13% (15% among films), against a bar of 10% and 69% for predicting no change", "least_change_taken_as_resolved": "17%"}}}, "atoms_in_the_cell": {"Ge": 4, "O": 70, "Ta": 16, "Ti": 11}, "density_g_per_cm3": 6.415, "youngs_modulus_gpa": 110.413, "mean_coordination": 5.645, "mean_bond_length_angstrom": 1.945, "formation_energy_ev_per_atom": -2.94, "bulk_modulus_gpa": 92.603, "shear_modulus_gpa": 42.425, "failures": [], "structure_from_the_learned_potential": {"cubic_cell_side_angstrom": 10.775, "positions_angstrom": {"Ge": [[5.624, 7.233, 1.125], [1.371, 6.657, 3.819], [3.868, 2.48, 1.745], [10.255, 8.44, 7.996]], "O": [[7.047, 10.765, 0.357], [4.769, 6.745, 2.614], [5.14, 6.334, 4.993], [0.984, 3.961, 5.855], [3.407, 4.531, 5.215], [4.755, 1.514, 7.941], [8.839, 0.47, 5.524], [3.669, 10.592, 10.179], [8.781, 7.9, 3.656], [1.388, 0.098, 1.206], [6.022, 7.248, 7.398], [8.801, 4.846, 9.933], [0.397, 7.581, 2.668], [3.933, 0.751, 1.941], [3.768, 2.726, 10.178], [5.82, 5.772, 0.199], [0.917, 7.691, 7.043], [0.138, 10.116, 4.08], [3.329, 1.106, 5.476], [3.428, 6.159, 7.124], [9.738, 4.622, 7.133], [8.415, 5.138, 4.538], [9.378, 2.946, 4.503], [6.911, 3.048, 9.738], [10.703, 6.176, 4.703], [9.756, 9.059, 1.01], [7.809, 2.36, 7.246], [7.153, 9.254, 5.898], [10.732, 3.516, 0.439], [4.856, 4.684, 8.719], [5.817, 9.379, 3.694], [2.713, 10.637, 7.831], [9.942, 2.515, 8.435], [1.883, 8.528, 0.658], [10.292, 1.457, 2.491], [10.532, 4.744, 2.536], [2.39, 2.623, 7.452], [1.268, 4.944, 8.507], [0.148, 1.566, 6.297], [7.158, 7.986, 1.384], [3.229, 7.807, 9.125], [9.263, 1.287, 10.754], [1.295, 2.175, 4.063], [8.875, 7.813, 7.121], [5.339, 9.735, 7.972], [8.248, 2.945, 1.632], [5.55, 3.729, 6.195], [9.534, 6.488, 1.077], [2.015, 2.671, 1.443], [7.953, 5.194, 2.228], [5.988, 4.234, 3.537], [7.144, 5.028, 7.604], [1.348, 5.879, 0.464], [3.288, 9.113, 2.96], [4.026, 4.315, 1.418], [0.318, 7.57, 9.372], [8.385, 10.379, 3.075], [1.272, 1.538, 9.758], [10.489, 10.17, 7.825], [7.09, 1.768, 3.851], [8.766, 8.692, 9.36], [4.103, 9.013, 5.789], [5.697, 2.516, 1.05], [6.407, 8.485, 9.692], [3.742, 2.976, 3.509], [5.825, 0.709, 5.741], [4.543, 8.559, 0.628], [2.239, 5.323, 3.014], [7.892, 10.621, 7.956], [2.686, 7.301, 4.642]], "Ta": [[0.216, 1.58, 0.769], [3.054, 9.982, 1.294], [4.415, 8.147, 4.154], [2.56, 2.798, 5.244], [7.728, 3.463, 3.436], [8.356, 3.92, 8.36], [7.311, 8.773, 7.83], [2.009, 6.683, 8.157], [5.246, 4.032, 10.418], [5.296, 5.626, 6.924], [2.939, 1.448, 9.005], [4.293, 4.953, 3.576], [4.162, 10.64, 6.67], [7.138, 10.532, 4.545], [0.362, 7.526, 0.511], [10.447, 1.146, 4.463]], "Ti": [[10.008, 4.554, 5.348], [7.882, 9.134, 0.15], [9.223, 4.63, 0.903], [4.542, 9.016, 9.505], [7.445, 1.746, 0.365], [6.05, 2.187, 6.832], [9.382, 0.795, 7.384], [9.27, 6.277, 3.121], [9.772, 9.237, 2.92], [0.644, 3.401, 7.668], [1.328, 4.417, 1.557]]}}, "structure_relaxed_by_dft": {"cubic_cell_side_angstrom": 10.774, "positions_angstrom": {"Ge": [[5.657, 7.258, 1.11], [1.38, 6.677, 3.807], [3.835, 2.505, 1.672], [10.258, 8.425, 7.984]], "O": [[6.989, 10.768, 0.334], [4.815, 6.763, 2.606], [5.152, 6.352, 5.001], [1.006, 3.919, 5.832], [3.367, 4.618, 5.145], [4.763, 1.489, 8.026], [8.854, 0.436, 5.538], [3.636, 10.574, 10.165], [8.782, 7.908, 3.663], [1.391, 0.116, 1.18], [6.026, 7.196, 7.452], [8.743, 4.908, 9.91], [0.386, 7.593, 2.659], [3.927, 0.778, 1.909], [3.788, 2.679, 10.286], [5.847, 5.801, 0.166], [0.915, 7.643, 7.035], [0.133, 10.114, 4.087], [3.44, 1.145, 5.471], [3.417, 6.118, 7.152], [9.749, 4.585, 7.113], [8.43, 5.119, 4.529], [9.396, 2.931, 4.481], [6.923, 3.035, 9.711], [10.72, 6.172, 4.699], [9.766, 9.08, 0.996], [7.828, 2.345, 7.223], [7.136, 9.249, 5.921], [10.666, 3.53, 0.429], [4.849, 4.642, 8.731], [5.83, 9.413, 3.712], [2.712, 10.658, 7.809], [9.905, 2.521, 8.499], [1.884, 8.53, 0.668], [10.314, 1.462, 2.514], [10.491, 4.757, 2.538], [2.42, 2.606, 7.445], [1.255, 4.888, 8.48], [0.084, 1.621, 6.361], [7.189, 8.016, 1.384], [3.239, 7.782, 9.132], [9.25, 1.234, 0.008], [1.361, 2.066, 4.13], [8.877, 7.796, 7.095], [5.337, 9.71, 7.972], [8.253, 2.955, 1.625], [5.381, 3.66, 6.204], [9.512, 6.508, 1.083], [1.971, 2.718, 1.45], [7.911, 5.206, 2.219], [5.999, 4.235, 3.575], [7.108, 4.929, 7.506], [1.303, 5.89, 0.416], [3.308, 9.122, 2.966], [4.077, 4.35, 1.413], [0.331, 7.573, 9.367], [8.377, 10.376, 3.069], [1.27, 1.605, 9.743], [10.499, 10.159, 7.823], [7.09, 1.755, 3.87], [8.766, 8.646, 9.348], [4.09, 9.01, 5.798], [5.746, 2.532, 1.065], [6.413, 8.501, 9.71], [3.73, 3.003, 3.464], [5.89, 0.719, 5.842], [4.553, 8.577, 0.633], [2.219, 5.361, 2.946], [7.891, 10.606, 8.009], [2.713, 7.296, 4.629]], "Ta": [[0.206, 1.593, 0.762], [3.064, 9.985, 1.301], [4.445, 8.152, 4.165], [2.638, 2.83, 5.24], [7.738, 3.464, 3.426], [8.371, 3.916, 8.348], [7.308, 8.741, 7.815], [1.984, 6.647, 8.187], [5.278, 4.039, 10.434], [5.266, 5.6, 6.902], [2.958, 1.428, 9.019], [4.303, 4.966, 3.517], [4.19, 10.642, 6.666], [7.156, 10.569, 4.564], [0.336, 7.574, 0.512], [10.463, 1.159, 4.474]], "Ti": [[10.04, 4.549, 5.331], [7.889, 9.162, 0.127], [9.177, 4.665, 0.88], [4.541, 8.998, 9.495], [7.421, 1.735, 0.361], [6.044, 2.208, 6.92], [9.36, 0.785, 7.417], [9.243, 6.284, 3.121], [9.774, 9.248, 2.924], [0.643, 3.317, 7.656], [1.27, 4.455, 1.529]]}}, "run_times": ["melt and quench on the learned potential PET-MAD-S 1.6 (with VASP's single points, to correct its pressure), 6 runs (98 to 101 atoms): 6,969 to 10,234 s each on 4 vCPUs (AMD EPYC).", "r²SCAN+rVV10 relaxation in VASP, 6 runs (98 to 101 atoms): 642 to 6,403 s each on 16 vCPUs (AMD EPYC, Intel Xeon).", "r²SCAN response to a field in VASP, 4 runs (98 to 101 atoms): 1,176 to 2,462 s each on 16 vCPUs (AMD EPYC, Intel Xeon).", "r²SCAN response to a field in VASP (again, by damped steps, as the Born charges had missed their sum rule) (98 atoms): 3,397 s on 16 vCPUs (AMD EPYC).", "r²SCAN+rVV10 force constants in VASP, 4 runs (98 to 101 atoms): 1,155 to 1,377 s each on 16 vCPUs (AMD EPYC, Intel Xeon).", "r²SCAN+rVV10 elastic constants in VASP, 6 runs (98 to 101 atoms): 2,179 to 3,060 s each on 16 vCPUs (AMD EPYC, Intel Xeon).", "HSE06 levels in VASP, 4 runs (98 to 101 atoms): 198 to 370 s each on 16 vCPUs (AMD EPYC, Intel Xeon).", "r²SCAN optical spectrum in VASP, 4 runs (98 to 101 atoms): 624 to 917 s each on 16 vCPUs (AMD EPYC, Intel Xeon)."]}